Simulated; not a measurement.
{"material": "Cr on In₂AsP(001)", "family": "semiconductors under one contact", "design": {"semiconductor": "In2AsP", "face": "(001)", "contact": "Cr"}, "name": "Cr on In₂AsP(001)", "semiconductor": "In2AsP", "semiconductor_face": "(001)", "contact": "Cr", "contact_structure": "bcc", "contact_space_group": "Im-3m", "spin": "none, so any magnetic order is left out", "terminating_element": null, "segregated_element": null, "method": "Periodic cells of alternating semiconductor and contact, each with two interfaces and its own orientation of the contact, which takes the strain. The learned potential PET-MAD chose each cell's endings and arrangement. Our DFT code then relaxed all but the semiconductor's middle in r²SCAN (PAW, 480 eV). A barrier joins r²SCAN's Fermi level to the bulk's HSE06 band edges through the electrostatic potential in that middle, with spin–orbit coupling in the valence edge. It and the interface energy are means of the cell's two interfaces. The interface energy is against the bulk semiconductor and the strained contact, whose strain energy is the learned potential's, at the chemical potentials given, which are in the middle of any range that is left free, and against the pure element for any added atoms. That with no reservoir has each cell at the potentials that favour it least, of those that the two crystals allow with the difference between the two mixed elements held as given. A relaxation has settled once its forces are under 0.12 eV/Å and the next step promises under 0.03 eV, or once they are under 0.35 eV/Å and two steps have gained under 0.03 eV.", "check_against_measurements": {"summary": "The calculated electron barriers were compared with 84 published values, for cleanly laid metals and a few silicides on 16 semiconductors, and their difference between two semiconductors under one contact was 0.42 eV off (root mean square), or 0.38 eV without two partly finished cases. Diamond, SiC, GaN and ZnO were then set aside, as their barriers had been 0.6 to 1.2 eV off in separate checks of changing the contact, and on the other eleven it was 0.30 eV off, against 0.58 eV for predicting none, with barriers that were 0.16 eV too low on average, and nearly 0.4 eV on ZnS, ZnTe and CdTe. The difference between two contacts on one III–V crystal was worse than predicting none, and so was that between two nitrides or other such compounds on Si or Ge. On Ge, counting a later comparison, six of the seven contacts that were calculated under 0.35 eV measure 0.49 to 0.60. The ordered alloys, InAs, GaSb, AlSb, AlP, BP, BAs, BeTe, CdSe, the polar faces of CdS, compound contacts on any of these but Si and Ge, hole barriers, interface energies and the effect of changing the face are unchecked.", "properties": {"electron barrier": {"bar": "missed, with an error in a change of 0.42 eV, against a bar of 0.40 and 1.50 for predicting no change, once two partly finished cases are counted", "least_change_taken_as_resolved": "0.45 eV"}}, "failed": {"a barrier's change between two contacts on one III–V crystal": "an error in a change of 0.22 eV, against a bar of 0.40 and 0.17 for predicting no change", "a barrier's change between two nitrides or other such compounds on Si or Ge": "an error in a change of 0.36 eV, against a bar of 0.40 and 0.26 for predicting no change"}}, "notes": ["arsenic's chemical potential is against its layers as r²SCAN relaxed them, which lie much further apart than in grey arsenic", "every interface is clean and at 0 K; the search lets the outer 3 to 4 Å of each crystal mix, which for a reactive metal can take up most or all of the contact, as that may be only 11 Å thick", "the search is short and can miss the lowest arrangement, and the barriers have no image lowering or band bending", "the k-mesh is shifted to leave out the zone's centre, so states at a band's very edge aren't sampled; a negative barrier means that the Fermi level lies in the band, and its size is rough", "VASP supplied the band edges' small steps from the k-mesh to the true extrema, and the spin–orbit shift", "the two mixed elements' chemical potentials differ as the energies of formation of InAs and InP do, or as nearly as the contact allows", "In₂AsP is an ordered crystal, which stands for the alloy with equal parts"], "caution": "Some of these results are doubtful; see the notes after them.", "electron_barrier_eV": 0.05, "hole_barrier_eV": 0.7, "hse06_band_gap_eV": 0.75, "interface_energy_J_per_m2": 1.1, "interface_energy_with_no_reservoir_J_per_m2": 1.43, "values_are": "means over the cells", "cells_without_a_result": 0, "barrier_standard_error_eV": 0.07, "barrier_standard_error_is": "from the 0.14 eV by which such a contact's cells usually scatter", "chemical_potentials_against_the_elements_eV": {"In": -0.37, "As": -0.39, "P": -0.37, "Cr": 0.0}, "cells": [{"contact_face": "(100)", "contact_strains_percent": [0.1, 0.1], "area_angstrom2": 72.2, "formula": "As20Cr75In36P23", "electron_barrier_eV": 0.16, "hole_barrier_eV": 0.59, "interface_energy_J_per_m2": 1.29, "rough_electron_barriers_at_the_semiconductors_upper_and_lower_faces_from_the_field_in_its_middle_eV": [0.01, 0.31], "k_mesh": [4, 4, 1], "largest_force_eV_per_angstrom": 0.051, "relaxation_settled": true, "thickest_mixed_layer_angstrom": 0.6, "contact_atoms": 75, "contact_atoms_over_3.6_angstrom_from_the_semiconductors": 39, "structure_from_the_learned_potential": {"lattice_angstrom": [[8.495, 0.0, 0.0], [0.0, 8.496, 0.0], [3.246, 2.659, 40.586]], "species": ["Cr", "Cr", "Cr", "Cr", "Cr", "Cr", "Cr", "Cr", "Cr", "Cr", "Cr", "Cr", "Cr", "Cr", "Cr", "Cr", "Cr", "Cr", "P", "P", "Cr", "Cr", "Cr", "Cr", "Cr", "Cr", "Cr", "P", "P", "P", "P", "In", "In", "In", "In", "As", "As", "As", "As", "In", "In", "In", "In", "P", "P", "P", "P", "In", "In", "In", "In", "As", "As", "As", "As", "In", "In", "In", "In", "P", "P", "P", "P", "In", "In", "In", "In", "As", "As", "As", "As", "In", "In", "In", "In", "P", "P", "P", "P", "In", "In", "In", "In", "As", "As", "As", "As", "In", "In", "In", "In", "P", "P", "P", "P", "In", "In", "In", "In", "As", "As", "As", "As", "Cr", "Cr", "Cr", "Cr", "Cr", "P", "Cr", "Cr", "Cr", "Cr", "Cr", "Cr", "Cr", "Cr", "Cr", "Cr", "Cr", "Cr", "Cr", "Cr", "Cr", "Cr", "Cr", "Cr", "Cr", "Cr", "Cr", "Cr", "Cr", "Cr", "Cr", "Cr", "Cr", "Cr", "Cr", "Cr", "Cr", "Cr", "Cr", "Cr", "Cr", "Cr", "Cr", "Cr", "Cr", "Cr", "Cr", "Cr", "Cr", "Cr", "Cr"], "cartesian_positions_angstrom": [[6.544, 7.918, -17.485], [6.551, 2.273, -17.512], [0.903, 7.957, -17.468], [6.564, 5.108, -17.476], [3.719, 7.95, -17.457], [0.897, 2.292, -17.475], [3.724, 5.119, -17.449], [3.738, 2.276, -17.45], [0.885, 5.112, -17.437], [7.914, 0.887, -16.226], [2.31, 3.639, -16.118], [5.147, 3.682, -16.097], [5.168, 0.804, -16.079], [7.957, 3.696, -16.078], [2.378, 0.961, -16.012], [2.272, 6.525, -16.0], [5.159, 6.5, -16.004], [7.997, 6.546, -15.908], [0.899, 8.227, -14.873], [6.544, 2.259, -14.734], [3.708, 7.893, -14.664], [6.529, 5.01, -14.673], [3.702, 4.945, -14.632], [6.703, 7.952, -14.599], [0.899, 4.834, -14.58], [4.251, 2.194, -14.464], [0.298, 2.042, -14.369], [2.261, 2.97, -13.927], [2.291, 6.391, -13.564], [5.118, 6.474, -13.569], [8.01, 6.284, -13.453], [4.213, 0.586, -12.147], [0.033, 3.732, -12.043], [4.34, 3.848, -12.039], [8.431, 0.558, -12.023], [6.294, 0.066, -10.541], [2.108, 0.016, -10.569], [6.433, 4.216, -10.491], [2.168, 4.185, -10.479], [6.372, 6.409, -8.988], [6.369, 2.115, -8.904], [2.125, 6.37, -9.001], [2.123, 2.079, -8.929], [8.495, 6.372, -7.501], [8.495, 2.124, -7.501], [4.247, 6.372, -7.501], [4.247, 2.124, -7.501], [0.0, 0.0, -6.048], [8.495, 4.248, -6.048], [4.247, 0.0, -6.048], [4.247, 4.248, -6.048], [6.371, 8.496, -4.501], [6.371, 4.248, -4.501], [2.124, 8.496, -4.501], [2.124, 4.248, -4.501], [6.371, 6.372, -2.952], [6.371, 2.124, -2.952], [2.124, 6.372, -2.952], [2.124, 2.124, -2.952], [8.495, 6.372, -1.5], [8.495, 2.124, -1.5], [4.247, 6.372, -1.5], [4.247, 2.124, -1.5], [0.0, 0.0, -0.047], [8.495, 4.248, -0.047], [4.247, 0.0, -0.047], [4.247, 4.248, -0.047], [6.371, 8.496, 1.5], [6.371, 4.248, 1.5], [2.124, 8.496, 1.5], [2.124, 4.248, 1.5], [6.371, 6.372, 3.048], [6.371, 2.124, 3.048], [2.124, 6.372, 3.048], [2.124, 2.124, 3.048], [8.495, 6.372, 4.501], [8.495, 2.124, 4.501], [4.247, 6.372, 4.501], [4.247, 2.124, 4.501], [0.0, 0.0, 5.954], [8.495, 4.248, 5.954], [4.247, 0.0, 5.954], [4.247, 4.248, 5.954], [6.371, 8.496, 7.501], [6.371, 4.248, 7.501], [2.124, 8.496, 7.501], [2.124, 4.248, 7.501], [6.376, 6.372, 9.026], [6.326, 2.124, 9.056], [2.17, 6.372, 9.054], [2.012, 2.124, 9.04], [8.494, 6.364, 10.461], [4.307, 6.364, 10.512], [4.157, 2.113, 10.503], [8.415, 2.114, 10.603], [0.334, 4.301, 12.015], [0.337, 8.428, 12.02], [4.322, 4.187, 12.07], [4.324, 0.042, 12.077], [2.688, 6.356, 13.459], [1.529, 2.105, 14.431], [6.96, 4.913, 14.494], [6.964, 7.801, 14.495], [1.186, 7.928, 14.594], [1.186, 4.776, 14.591], [4.277, 4.914, 14.694], [4.288, 7.796, 14.696], [4.272, 2.108, 14.719], [6.809, 2.104, 14.775], [8.412, 6.355, 15.964], [2.715, 6.357, 15.982], [2.782, 0.661, 16.009], [2.789, 3.556, 15.992], [8.388, 3.475, 15.993], [8.389, 0.736, 16.005], [5.558, 6.356, 16.048], [5.535, 3.531, 16.07], [5.533, 0.679, 16.072], [1.322, 2.103, 17.4], [1.317, 4.936, 17.404], [1.317, 7.768, 17.409], [6.977, 2.106, 17.439], [6.988, 7.771, 17.441], [6.989, 4.936, 17.434], [4.14, 4.947, 17.461], [4.139, 7.761, 17.468], [4.141, 2.106, 17.5], [8.39, 0.686, 18.843], [8.391, 6.351, 18.816], [8.389, 3.519, 18.823], [5.56, 0.69, 18.875], [5.557, 6.354, 18.866], [5.561, 3.519, 18.864], [2.725, 0.686, 18.859], [2.721, 6.353, 18.83], [2.724, 3.52, 18.829], [6.976, 2.102, 20.28], [6.973, 7.768, 20.284], [6.974, 4.935, 20.271], [4.141, 2.104, 20.302], [4.141, 7.771, 20.292], [4.142, 4.937, 20.278], [1.309, 2.102, 20.256], [1.306, 7.77, 20.265], [1.306, 4.934, 20.257], [5.562, 3.522, 21.72], [5.555, 0.692, 21.731], [5.555, 6.355, 21.693], [2.728, 3.518, 21.641], [2.724, 0.687, 21.744], [2.724, 6.362, 21.681], [8.385, 3.511, 21.68], [8.389, 0.687, 21.729], [8.385, 6.355, 21.669]]}, "structure_relaxed_in_r2scan": {"lattice_angstrom": [[8.495, 0.0, 0.0], [0.0, 8.496, 0.0], [3.218, 2.622, 40.569]], "species": ["Cr", "Cr", "Cr", "Cr", "Cr", "Cr", "Cr", "Cr", "Cr", "Cr", "Cr", "Cr", "Cr", "Cr", "Cr", "Cr", "Cr", "Cr", "P", "P", "Cr", "Cr", "Cr", "Cr", "Cr", "Cr", "Cr", "P", "P", "P", "P", "In", "In", "In", "In", "As", "As", "As", "As", "In", "In", "In", "In", "P", "P", "P", "P", "In", "In", "In", "In", "As", "As", "As", "As", "In", "In", "In", "In", "P", "P", "P", "P", "In", "In", "In", "In", "As", "As", "As", "As", "In", "In", "In", "In", "P", "P", "P", "P", "In", "In", "In", "In", "As", "As", "As", "As", "In", "In", "In", "In", "P", "P", "P", "P", "In", "In", "In", "In", "As", "As", "As", "As", "Cr", "Cr", "Cr", "Cr", "Cr", "P", "Cr", "Cr", "Cr", "Cr", "Cr", "Cr", "Cr", "Cr", "Cr", "Cr", "Cr", "Cr", "Cr", "Cr", "Cr", "Cr", "Cr", "Cr", "Cr", "Cr", "Cr", "Cr", "Cr", "Cr", "Cr", "Cr", "Cr", "Cr", "Cr", "Cr", "Cr", "Cr", "Cr", "Cr", "Cr", "Cr", "Cr", "Cr", "Cr", "Cr", "Cr", "Cr", "Cr", "Cr", "Cr"], "cartesian_positions_angstrom": [[6.58, 7.938, -17.536], [6.567, 2.305, -17.527], [0.942, 7.997, -17.458], [6.598, 5.137, -17.521], [3.749, 7.987, -17.474], [0.92, 2.326, -17.498], [3.755, 5.162, -17.45], [3.768, 2.309, -17.488], [0.922, 5.141, -17.464], [7.923, 0.922, -16.256], [2.33, 3.686, -16.155], [5.166, 3.716, -16.12], [5.193, 0.839, -16.108], [7.994, 3.719, -16.109], [2.432, 1.032, -16.006], [2.323, 6.564, -15.991], [5.191, 6.541, -16.024], [8.016, 6.594, -15.909], [0.926, 8.268, -14.95], [6.557, 2.294, -14.819], [3.787, 7.879, -14.673], [6.593, 5.087, -14.747], [3.755, 4.952, -14.611], [6.696, 7.967, -14.642], [0.908, 4.842, -14.583], [4.284, 2.215, -14.479], [0.266, 1.997, -14.357], [2.25, 2.881, -14.017], [2.354, 6.357, -13.528], [5.164, 6.436, -13.528], [8.062, 6.308, -13.431], [4.219, 0.598, -12.155], [0.002, 3.668, -12.084], [4.321, 3.859, -12.076], [8.45, 0.459, -12.041], [6.298, 0.04, -10.544], [2.129, 0.027, -10.555], [6.419, 4.205, -10.511], [2.14, 4.195, -10.531], [6.373, 6.391, -8.989], [6.37, 2.102, -8.927], [2.125, 6.363, -9.005], [2.12, 2.108, -8.94], [8.495, 6.372, -7.501], [8.495, 2.124, -7.501], [4.247, 6.372, -7.501], [4.247, 2.124, -7.501], [0.0, 0.0, -6.048], [8.495, 4.248, -6.048], [4.247, 0.0, -6.048], [4.247, 4.248, -6.048], [6.371, 8.496, -4.501], [6.371, 4.248, -4.501], [2.124, 8.496, -4.501], [2.124, 4.248, -4.501], [6.371, 6.372, -2.952], [6.371, 2.124, -2.952], [2.124, 6.372, -2.952], [2.124, 2.124, -2.952], [8.495, 6.372, -1.5], [8.495, 2.124, -1.5], [4.247, 6.372, -1.5], [4.247, 2.124, -1.5], [0.0, 0.0, -0.047], [8.495, 4.248, -0.047], [4.247, 0.0, -0.047], [4.247, 4.248, -0.047], [6.371, 8.496, 1.5], [6.371, 4.248, 1.5], [2.124, 8.496, 1.5], [2.124, 4.248, 1.5], [6.371, 6.372, 3.048], [6.371, 2.124, 3.048], [2.124, 6.372, 3.048], [2.124, 2.124, 3.048], [8.495, 6.372, 4.501], [8.495, 2.124, 4.501], [4.247, 6.372, 4.501], [4.247, 2.124, 4.501], [0.0, 0.0, 5.954], [8.495, 4.248, 5.954], [4.247, 0.0, 5.954], [4.247, 4.248, 5.954], [6.371, 8.496, 7.501], [6.371, 4.248, 7.501], [2.124, 8.496, 7.501], [2.124, 4.248, 7.501], [6.362, 6.372, 9.034], [6.386, 2.124, 9.057], [2.188, 6.372, 9.066], [2.046, 2.124, 9.056], [8.496, 6.369, 10.455], [4.314, 6.37, 10.56], [4.218, 2.118, 10.482], [8.455, 2.122, 10.627], [0.344, 4.32, 12.025], [0.342, 8.418, 12.025], [4.341, 4.143, 12.091], [4.338, 0.093, 12.096], [2.676, 6.359, 13.459], [1.494, 2.109, 14.524], [6.923, 4.938, 14.548], [6.924, 7.78, 14.548], [1.176, 7.924, 14.572], [1.18, 4.796, 14.574], [4.214, 4.892, 14.677], [4.208, 7.823, 14.684], [4.32, 2.098, 14.643], [6.781, 2.112, 14.839], [8.417, 6.363, 15.999], [2.701, 6.36, 15.974], [2.772, 0.651, 16.016], [2.775, 3.572, 16.008], [8.358, 3.497, 16.016], [8.355, 0.727, 16.015], [5.514, 6.36, 16.092], [5.497, 3.538, 16.096], [5.495, 0.688, 16.089], [1.306, 2.11, 17.373], [1.307, 4.946, 17.422], [1.31, 7.773, 17.422], [6.956, 2.11, 17.46], [6.985, 7.775, 17.446], [6.981, 4.944, 17.428], [4.127, 4.956, 17.472], [4.133, 7.762, 17.478], [4.126, 2.109, 17.494], [8.386, 0.689, 18.85], [8.388, 6.358, 18.835], [8.388, 3.528, 18.843], [5.553, 0.694, 18.873], [5.539, 6.358, 18.882], [5.555, 3.527, 18.884], [2.718, 0.687, 18.863], [2.71, 6.357, 18.83], [2.72, 3.528, 18.835], [6.971, 2.105, 20.271], [6.972, 7.779, 20.276], [6.978, 4.938, 20.251], [4.143, 2.112, 20.29], [4.136, 7.78, 20.272], [4.14, 4.947, 20.265], [1.304, 2.104, 20.227], [1.305, 7.777, 20.243], [1.307, 4.941, 20.246], [5.561, 3.523, 21.702], [5.555, 0.694, 21.701], [5.553, 6.361, 21.674], [2.722, 3.523, 21.62], [2.718, 0.691, 21.72], [2.728, 6.369, 21.659], [8.378, 3.512, 21.651], [8.382, 0.694, 21.7], [8.388, 6.364, 21.643]]}}, {"contact_face": "(310)", "contact_strains_percent": [0.1, -5.0], "area_angstrom2": 36.1, "formula": "As11Cr42In18P11", "electron_barrier_eV": -0.01, "hole_barrier_eV": 0.76, "interface_energy_J_per_m2": 1.01, "rough_electron_barriers_at_the_semiconductors_upper_and_lower_faces_from_the_field_in_its_middle_eV": [0.06, -0.07], "k_mesh": [4, 4, 1], "largest_force_eV_per_angstrom": 0.029, "relaxation_settled": true, "thickest_mixed_layer_angstrom": 0.0, "contact_atoms": 42, "contact_atoms_over_3.6_angstrom_from_the_semiconductors": 24, "structure_from_the_learned_potential": {"lattice_angstrom": [[4.247, 4.248, 0.0], [-4.247, 4.248, 0.0], [0.686, 0.333, 41.435]], "species": ["Cr", "Cr", "Cr", "Cr", "Cr", "Cr", "Cr", "Cr", "Cr", "Cr", "Cr", "Cr", "P", "P", "P", "In", "In", "As", "As", "In", "In", "P", "P", "In", "In", "As", "As", "In", "In", "P", "P", "In", "In", "As", "As", "In", "In", "P", "P", "In", "In", "As", "As", "In", "In", "P", "P", "In", "In", "As", "As", "As", "Cr", "Cr", "Cr", "Cr", "Cr", "Cr", "Cr", "Cr", "Cr", "Cr", "Cr", "Cr", "Cr", "Cr", "Cr", "Cr", "Cr", "Cr", "Cr", "Cr", "Cr", "Cr", "Cr", "Cr", "Cr", "Cr", "Cr", "Cr", "Cr", "Cr"], "cartesian_positions_angstrom": [[1.398, 4.533, -17.553], [-1.437, 4.533, -17.553], [-0.02, 0.288, -17.551], [-2.843, 2.868, -16.622], [2.805, 2.868, -16.622], [-0.02, 2.877, -16.617], [-0.02, 5.426, -15.792], [2.816, 5.405, -15.772], [-2.855, 5.404, -15.773], [-0.018, 8.023, -14.754], [1.359, 3.764, -14.755], [-1.399, 3.762, -14.753], [-1.434, 6.255, -14.155], [1.394, 6.251, -14.152], [-0.019, 1.932, -14.125], [0.01, 4.281, -12.208], [-0.001, 8.457, -12.078], [-2.095, 4.254, -10.529], [2.101, 4.252, -10.521], [2.124, 2.127, -8.948], [2.123, 6.376, -8.95], [0.0, 6.372, -7.501], [0.0, 2.124, -7.501], [0.0, 0.0, -6.048], [0.0, 4.248, -6.048], [2.124, 4.248, -4.501], [-2.124, 4.248, -4.501], [2.124, 2.124, -2.952], [2.124, 6.372, -2.952], [0.0, 6.372, -1.5], [0.0, 2.124, -1.5], [0.0, 0.0, -0.047], [0.0, 4.248, -0.047], [2.124, 4.248, 1.5], [-2.124, 4.248, 1.5], [2.124, 2.124, 3.048], [2.124, 6.372, 3.048], [0.0, 6.372, 4.501], [0.0, 2.124, 4.501], [0.0, 0.0, 5.954], [0.0, 4.248, 5.954], [2.124, 4.248, 7.501], [-2.124, 4.248, 7.501], [2.116, 2.091, 9.035], [2.118, 6.403, 9.057], [-0.026, 6.346, 10.51], [0.013, 2.1, 10.515], [0.507, 4.231, 11.948], [3.755, 4.226, 11.957], [2.087, 2.102, 13.893], [-0.763, 2.285, 13.923], [0.686, 6.524, 13.936], [2.09, 4.577, 14.411], [-3.636, 4.622, 14.768], [-0.69, 4.62, 14.774], [0.691, 2.993, 15.743], [-0.762, 7.243, 15.748], [-2.157, 2.993, 15.782], [-0.748, 1.281, 16.552], [0.678, 5.528, 16.552], [-2.159, 5.548, 16.567], [2.086, 3.878, 17.497], [-3.577, 3.869, 17.517], [-0.745, 3.869, 17.518], [-0.745, 6.437, 18.426], [-2.162, 2.188, 18.427], [0.668, 2.19, 18.425], [0.668, 4.763, 19.32], [3.501, 4.763, 19.321], [-2.163, 4.763, 19.322], [2.084, 3.084, 20.24], [0.669, 7.33, 20.242], [-0.748, 3.082, 20.243], [-0.748, 5.654, 21.151], [2.084, 5.653, 21.15], [0.668, 1.405, 21.151], [0.668, 3.974, 22.071], [3.499, 3.974, 22.071], [-2.164, 3.974, 22.071], [2.083, 2.296, 22.972], [0.667, 6.548, 22.967], [-0.75, 2.296, 22.972]]}, "structure_relaxed_in_r2scan": {"lattice_angstrom": [[4.247, 4.248, 0.0], [-4.247, 4.248, 0.0], [0.689, 0.233, 41.441]], "species": ["Cr", "Cr", "Cr", "Cr", "Cr", "Cr", "Cr", "Cr", "Cr", "Cr", "Cr", "Cr", "P", "P", "P", "In", "In", "As", "As", "In", "In", "P", "P", "In", "In", "As", "As", "In", "In", "P", "P", "In", "In", "As", "As", "In", "In", "P", "P", "In", "In", "As", "As", "In", "In", "P", "P", "In", "In", "As", "As", "As", "Cr", "Cr", "Cr", "Cr", "Cr", "Cr", "Cr", "Cr", "Cr", "Cr", "Cr", "Cr", "Cr", "Cr", "Cr", "Cr", "Cr", "Cr", "Cr", "Cr", "Cr", "Cr", "Cr", "Cr", "Cr", "Cr", "Cr", "Cr", "Cr", "Cr"], "cartesian_positions_angstrom": [[1.407, 4.588, -17.548], [-1.425, 4.588, -17.546], [-0.009, 0.344, -17.543], [-2.833, 2.908, -16.587], [2.814, 2.91, -16.586], [-0.008, 2.923, -16.595], [-0.009, 5.463, -15.77], [2.825, 5.433, -15.774], [-2.843, 5.428, -15.774], [-0.008, 8.007, -14.694], [1.371, 3.779, -14.718], [-1.388, 3.786, -14.716], [-1.446, 6.247, -14.105], [1.428, 6.248, -14.105], [-0.008, 1.929, -14.122], [-0.001, 4.337, -12.193], [-0.002, 8.404, -12.037], [-2.089, 4.254, -10.512], [2.086, 4.253, -10.511], [2.122, 2.132, -8.944], [2.125, 6.38, -8.944], [0.0, 6.372, -7.501], [0.0, 2.124, -7.501], [0.0, 0.0, -6.048], [0.0, 4.248, -6.048], [2.124, 4.248, -4.501], [-2.124, 4.248, -4.501], [2.124, 2.124, -2.952], [2.124, 6.372, -2.952], [0.0, 6.372, -1.5], [0.0, 2.124, -1.5], [0.0, 0.0, -0.047], [0.0, 4.248, -0.047], [2.124, 4.248, 1.5], [-2.124, 4.248, 1.5], [2.124, 2.124, 3.048], [2.124, 6.372, 3.048], [0.0, 6.372, 4.501], [0.0, 2.124, 4.501], [0.0, 0.0, 5.954], [0.0, 4.248, 5.954], [2.124, 4.248, 7.501], [-2.124, 4.248, 7.501], [2.118, 2.094, 9.03], [2.117, 6.408, 9.066], [-0.037, 6.375, 10.506], [0.023, 2.126, 10.505], [0.515, 4.255, 11.928], [3.715, 4.256, 11.933], [2.098, 2.104, 13.942], [-0.766, 2.278, 13.944], [0.718, 6.524, 13.949], [2.099, 4.546, 14.344], [-3.649, 4.626, 14.745], [-0.65, 4.625, 14.746], [0.703, 2.997, 15.759], [-0.754, 7.246, 15.759], [-2.148, 2.969, 15.803], [-0.739, 1.264, 16.552], [0.687, 5.512, 16.552], [-2.15, 5.508, 16.568], [2.098, 3.841, 17.52], [-3.566, 3.831, 17.542], [-0.734, 3.831, 17.541], [-0.732, 6.401, 18.44], [-2.151, 2.154, 18.449], [0.677, 2.153, 18.44], [0.681, 4.733, 19.326], [3.513, 4.731, 19.327], [-2.151, 4.733, 19.328], [2.097, 3.05, 20.251], [0.682, 7.296, 20.255], [-0.738, 3.047, 20.252], [-0.734, 5.618, 21.18], [2.096, 5.613, 21.185], [0.68, 1.373, 21.181], [0.68, 3.938, 22.098], [3.509, 3.935, 22.097], [-2.149, 3.933, 22.098], [2.094, 2.258, 22.987], [0.681, 6.512, 22.992], [-0.732, 2.258, 22.987]]}}, {"contact_face": "(100)", "contact_strains_percent": [6.2, 6.2], "area_angstrom2": 36.1, "formula": "As11Cr36In18P13", "electron_barrier_eV": -0.12, "hole_barrier_eV": 0.87, "interface_energy_J_per_m2": 0.83, "rough_electron_barriers_at_the_semiconductors_upper_and_lower_faces_from_the_field_in_its_middle_eV": [0.05, -0.28], "k_mesh": [4, 4, 1], "largest_force_eV_per_angstrom": 0.067, "relaxation_settled": true, "thickest_mixed_layer_angstrom": 0.0, "contact_atoms": 36, "contact_atoms_over_3.6_angstrom_from_the_semiconductors": 20, "structure_from_the_learned_potential": {"lattice_angstrom": [[4.247, 4.248, 0.0], [-4.247, 4.248, 0.0], [2.12, -0.091, 41.88]], "species": ["Cr", "Cr", "Cr", "Cr", "Cr", "Cr", "Cr", "Cr", "Cr", "Cr", "Cr", "Cr", "P", "P", "P", "P", "In", "In", "As", "As", "In", "In", "P", "P", "In", "In", "As", "As", "In", "In", "P", "P", "In", "In", "As", "As", "In", "In", "P", "P", "In", "In", "As", "As", "In", "In", "P", "P", "In", "In", "As", "As", "As", "P", "Cr", "Cr", "Cr", "Cr", "Cr", "Cr", "Cr", "Cr", "Cr", "Cr", "Cr", "Cr", "Cr", "Cr", "Cr", "Cr", "Cr", "Cr", "Cr", "Cr", "Cr", "Cr", "Cr", "Cr"], "cartesian_positions_angstrom": [[0.004, 4.243, -17.825], [4.251, 4.244, -17.824], [2.126, 6.367, -17.826], [2.128, 2.119, -17.826], [2.134, 4.24, -16.542], [-2.113, 4.24, -16.542], [0.011, 2.116, -16.492], [0.011, 6.364, -16.493], [2.133, 6.366, -15.042], [2.133, 2.118, -15.042], [4.259, 4.243, -15.032], [0.012, 4.244, -15.032], [2.135, 4.242, -14.136], [-2.112, 4.242, -14.136], [0.009, 2.12, -13.982], [0.009, 6.368, -13.982], [0.009, 0.006, -12.107], [0.009, 4.254, -12.107], [-2.115, 4.254, -10.515], [2.132, 4.254, -10.515], [2.123, 2.131, -8.934], [2.123, 6.379, -8.934], [0.0, 6.372, -7.501], [0.0, 2.124, -7.501], [0.0, 0.0, -6.048], [0.0, 4.248, -6.048], [2.124, 4.248, -4.501], [-2.124, 4.248, -4.501], [2.124, 2.124, -2.952], [2.124, 6.372, -2.952], [0.0, 6.372, -1.5], [0.0, 2.124, -1.5], [0.0, 0.0, -0.047], [0.0, 4.248, -0.047], [2.124, 4.248, 1.5], [-2.124, 4.248, 1.5], [2.124, 2.124, 3.048], [2.124, 6.372, 3.048], [0.0, 6.372, 4.501], [0.0, 2.124, 4.501], [0.0, 0.0, 5.954], [0.0, 4.248, 5.954], [2.124, 4.248, 7.501], [-2.124, 4.248, 7.501], [2.119, 2.162, 9.055], [2.119, 6.335, 9.053], [-0.005, 2.12, 10.526], [-0.003, 6.367, 10.525], [-3.563, 4.243, 11.789], [-0.696, 4.244, 11.797], [-0.01, 8.409, 14.424], [0.027, 4.159, 14.426], [2.131, 6.285, 14.447], [-2.116, 6.262, 14.754], [2.133, 4.133, 15.731], [-0.013, 6.281, 15.732], [0.028, 2.034, 15.732], [-2.117, 4.17, 15.765], [2.131, 6.276, 17.072], [0.012, 8.405, 17.107], [0.004, 4.155, 17.107], [-2.114, 6.283, 17.158], [2.126, 4.156, 18.475], [0.005, 6.277, 18.476], [0.002, 2.029, 18.476], [-2.12, 4.151, 18.485], [0.004, 8.401, 19.861], [2.126, 6.278, 19.848], [-2.121, 6.276, 19.874], [0.003, 4.153, 19.861], [2.126, 4.153, 21.262], [0.003, 6.277, 21.263], [0.003, 2.029, 21.263], [-2.121, 4.153, 21.265], [0.002, 4.153, 22.634], [-2.121, 6.277, 22.645], [2.126, 6.277, 22.639], [0.002, 8.401, 22.634]]}, "structure_relaxed_in_r2scan": {"lattice_angstrom": [[4.247, 4.248, 0.0], [-4.247, 4.248, 0.0], [2.12, -0.091, 41.822]], "species": ["Cr", "Cr", "Cr", "Cr", "Cr", "Cr", "Cr", "Cr", "Cr", "Cr", "Cr", "Cr", "P", "P", "P", "P", "In", "In", "As", "As", "In", "In", "P", "P", "In", "In", "As", "As", "In", "In", "P", "P", "In", "In", "As", "As", "In", "In", "P", "P", "In", "In", "As", "As", "In", "In", "P", "P", "In", "In", "As", "As", "As", "P", "Cr", "Cr", "Cr", "Cr", "Cr", "Cr", "Cr", "Cr", "Cr", "Cr", "Cr", "Cr", "Cr", "Cr", "Cr", "Cr", "Cr", "Cr", "Cr", "Cr", "Cr", "Cr", "Cr", "Cr"], "cartesian_positions_angstrom": [[0.006, 4.245, -17.812], [4.254, 4.241, -17.811], [2.128, 6.367, -17.825], [2.132, 2.12, -17.825], [2.131, 4.244, -16.499], [-2.116, 4.244, -16.499], [0.007, 2.121, -16.491], [0.007, 6.367, -16.501], [2.134, 6.368, -15.058], [2.127, 2.12, -15.058], [4.254, 4.249, -15.01], [0.007, 4.239, -15.009], [2.131, 4.244, -14.088], [-2.117, 4.244, -14.088], [0.007, 2.12, -13.942], [0.006, 6.369, -13.953], [0.006, -0.003, -12.108], [0.006, 4.244, -12.108], [-2.119, 4.247, -10.522], [2.128, 4.247, -10.522], [2.124, 2.123, -8.95], [2.124, 6.371, -8.95], [0.0, 6.372, -7.501], [0.0, 2.124, -7.501], [0.0, 0.0, -6.048], [0.0, 4.248, -6.048], [2.124, 4.248, -4.501], [-2.124, 4.248, -4.501], [2.124, 2.124, -2.952], [2.124, 6.372, -2.952], [0.0, 6.372, -1.5], [0.0, 2.124, -1.5], [0.0, 0.0, -0.047], [0.0, 4.248, -0.047], [2.124, 4.248, 1.5], [-2.124, 4.248, 1.5], [2.124, 2.124, 3.048], [2.124, 6.372, 3.048], [0.0, 6.372, 4.501], [0.0, 2.124, 4.501], [0.0, 0.0, 5.954], [0.0, 4.248, 5.954], [2.124, 4.248, 7.501], [-2.124, 4.248, 7.501], [2.123, 2.158, 9.059], [2.123, 6.337, 9.06], [-0.001, 2.132, 10.525], [-0.0, 6.379, 10.525], [-3.553, 4.259, 11.787], [-0.696, 4.259, 11.788], [-0.008, 8.402, 14.436], [0.015, 4.154, 14.436], [2.127, 6.273, 14.408], [-2.12, 6.256, 14.681], [2.127, 4.131, 15.717], [-0.014, 6.275, 15.705], [0.02, 2.028, 15.705], [-2.121, 4.163, 15.767], [2.127, 6.267, 17.07], [0.011, 8.399, 17.127], [-0.005, 4.151, 17.127], [-2.12, 6.279, 17.122], [2.127, 4.156, 18.459], [0.006, 6.274, 18.456], [0.001, 2.025, 18.456], [-2.12, 4.144, 18.476], [0.001, 8.4, 19.87], [2.127, 6.28, 19.828], [-2.121, 6.273, 19.842], [0.005, 4.153, 19.87], [2.126, 4.153, 21.233], [0.003, 6.275, 21.227], [0.002, 2.028, 21.227], [-2.121, 4.15, 21.238], [0.003, 4.152, 22.62], [-2.12, 6.278, 22.596], [2.127, 6.276, 22.586], [0.004, 8.4, 22.62]]}}, {"contact_face": "(110)", "contact_strains_percent": [6.2, 0.1], "area_angstrom2": 72.2, "formula": "As20Cr76In36P21", "electron_barrier_eV": 0.17, "hole_barrier_eV": 0.58, "interface_energy_J_per_m2": 1.28, "rough_electron_barriers_at_the_semiconductors_upper_and_lower_faces_from_the_field_in_its_middle_eV": [0.03, 0.32], "k_mesh": [4, 4, 1], "largest_force_eV_per_angstrom": 0.183, "relaxation_settled": true, "thickest_mixed_layer_angstrom": 0.3, "contact_atoms": 76, "contact_atoms_over_3.6_angstrom_from_the_semiconductors": 40, "structure_from_the_learned_potential": {"lattice_angstrom": [[8.495, 0.0, 0.0], [0.0, 8.496, 0.0], [2.06, -2.059, 40.769]], "species": ["Cr", "Cr", "Cr", "Cr", "Cr", "Cr", "Cr", "Cr", "Cr", "Cr", "Cr", "Cr", "Cr", "Cr", "Cr", "Cr", "P", "P", "Cr", "Cr", "Cr", "Cr", "Cr", "Cr", "P", "P", "In", "In", "In", "In", "As", "As", "As", "As", "In", "In", "In", "In", "P", "P", "P", "P", "In", "In", "In", "In", "As", "As", "As", "As", "In", "In", "In", "In", "P", "P", "P", "P", "In", "In", "In", "In", "As", "As", "As", "As", "In", "In", "In", "In", "P", "P", "P", "P", "In", "In", "In", "In", "As", "As", "As", "As", "In", "In", "In", "In", "P", "P", "P", "P", "In", "In", "In", "In", "As", "As", "Cr", "As", "As", "Cr", "Cr", "Cr", "Cr", "Cr", "P", "Cr", "Cr", "Cr", "Cr", "Cr", "Cr", "Cr", "Cr", "Cr", "Cr", "Cr", "Cr", "Cr", "Cr", "Cr", "Cr", "Cr", "Cr", "Cr", "Cr", "Cr", "Cr", "Cr", "Cr", "Cr", "Cr", "Cr", "Cr", "Cr", "Cr", "Cr", "Cr", "Cr", "Cr", "Cr", "Cr", "Cr", "Cr", "Cr", "Cr", "Cr", "Cr", "Cr", "Cr", "Cr", "Cr", "Cr", "Cr"], "cartesian_positions_angstrom": [[4.252, 0.739, -16.549], [8.5, 0.739, -16.549], [2.126, 2.188, -16.515], [6.38, 2.188, -16.515], [8.497, 3.561, -16.51], [6.372, 7.806, -16.509], [2.127, 7.806, -16.509], [4.248, 6.4, -16.501], [8.496, 6.404, -16.5], [4.25, 3.555, -16.492], [6.374, 4.989, -16.438], [2.126, 4.988, -16.437], [4.249, 7.929, -14.676], [8.496, 7.937, -14.677], [4.252, 4.961, -14.65], [8.498, 4.965, -14.647], [2.13, 0.766, -14.626], [6.37, 0.766, -14.626], [2.108, 3.426, -14.564], [6.395, 3.426, -14.564], [6.368, 6.463, -14.524], [2.126, 6.463, -14.524], [8.504, 2.14, -14.524], [4.256, 2.105, -14.499], [-0.007, 6.444, -12.972], [4.241, 6.438, -12.97], [4.244, 3.726, -12.146], [8.49, 3.754, -12.121], [4.255, 0.545, -11.995], [8.502, 0.544, -11.989], [2.128, 4.17, -10.55], [6.358, 4.17, -10.55], [6.375, 0.075, -10.477], [2.133, 0.074, -10.477], [6.37, 6.351, -9.014], [6.37, 2.144, -8.901], [2.124, 6.35, -9.014], [2.123, 2.144, -8.901], [8.495, 6.372, -7.501], [8.495, 2.124, -7.501], [4.247, 6.372, -7.501], [4.247, 2.124, -7.501], [0.0, 0.0, -6.048], [8.495, 4.248, -6.048], [4.247, 0.0, -6.048], [4.247, 4.248, -6.048], [6.371, 8.496, -4.501], [6.371, 4.248, -4.501], [2.124, 8.496, -4.501], [2.124, 4.248, -4.501], [6.371, 6.372, -2.952], [6.371, 2.124, -2.952], [2.124, 6.372, -2.952], [2.124, 2.124, -2.952], [8.495, 6.372, -1.5], [8.495, 2.124, -1.5], [4.247, 6.372, -1.5], [4.247, 2.124, -1.5], [0.0, 0.0, -0.047], [8.495, 4.248, -0.047], [4.247, 0.0, -0.047], [4.247, 4.248, -0.047], [6.371, 8.496, 1.5], [6.371, 4.248, 1.5], [2.124, 8.496, 1.5], [2.124, 4.248, 1.5], [6.371, 6.372, 3.048], [6.371, 2.124, 3.048], [2.124, 6.372, 3.048], [2.124, 2.124, 3.048], [8.495, 6.372, 4.501], [8.495, 2.124, 4.501], [4.247, 6.372, 4.501], [4.247, 2.124, 4.501], [0.0, 0.0, 5.954], [8.495, 4.248, 5.954], [4.247, 0.0, 5.954], [4.247, 4.248, 5.954], [6.371, 8.496, 7.501], [6.371, 4.248, 7.501], [2.124, 8.496, 7.501], [2.124, 4.248, 7.501], [6.355, 6.391, 9.028], [6.374, 2.103, 9.079], [2.131, 6.369, 9.004], [2.121, 2.128, 9.056], [0.005, 6.419, 10.45], [4.236, 6.41, 10.487], [4.239, 2.1, 10.566], [0.01, 2.11, 10.573], [-0.017, 4.34, 11.951], [4.192, 4.306, 11.971], [3.747, 8.492, 12.021], [0.492, 8.469, 12.003], [6.332, 8.289, 14.171], [2.085, 5.694, 14.292], [2.132, 8.445, 14.302], [6.324, 3.111, 14.319], [0.754, 1.992, 14.448], [4.207, 7.061, 14.503], [-0.026, 7.093, 14.509], [6.324, 5.681, 14.539], [8.416, 4.399, 14.554], [4.179, 4.299, 14.573], [3.406, 1.912, 14.616], [4.227, 0.116, 16.234], [8.429, 0.112, 16.241], [6.32, 1.485, 16.376], [2.082, 7.184, 16.392], [6.321, 7.141, 16.397], [4.168, 5.776, 16.407], [2.053, 4.305, 16.433], [-0.036, 5.789, 16.415], [6.31, 4.367, 16.462], [4.214, 2.944, 16.478], [8.389, 2.954, 16.483], [2.054, 1.478, 16.505], [6.306, 2.916, 18.364], [2.061, 2.915, 18.353], [8.428, 4.342, 18.384], [6.311, 5.771, 18.358], [4.192, 4.338, 18.383], [2.066, 5.731, 18.308], [8.438, 7.194, 18.34], [6.316, 0.114, 18.291], [4.196, 7.188, 18.339], [2.067, 0.078, 18.316], [8.423, 1.515, 18.364], [4.199, 1.506, 18.364], [6.31, 4.344, 20.349], [2.063, 4.342, 20.338], [8.442, 5.767, 20.328], [6.313, 7.18, 20.328], [4.182, 5.767, 20.326], [2.066, 7.171, 20.328], [8.434, 0.097, 20.306], [6.312, 1.51, 20.326], [4.192, 0.096, 20.305], [2.063, 1.506, 20.337], [8.434, 2.923, 20.318], [4.184, 2.923, 20.318], [6.311, 5.76, 22.281], [2.064, 5.759, 22.282], [8.435, 7.175, 22.284], [6.313, 0.096, 22.283], [4.189, 7.175, 22.284], [2.065, 0.095, 22.276], [8.431, 1.516, 22.304], [6.31, 2.924, 22.315], [4.192, 1.516, 22.303], [2.063, 2.923, 22.314], [8.435, 4.346, 22.318], [4.185, 4.345, 22.318]]}, "structure_relaxed_in_r2scan": {"lattice_angstrom": [[8.495, 0.0, 0.0], [0.0, 8.496, 0.0], [2.068, -2.095, 40.692]], "species": ["Cr", "Cr", "Cr", "Cr", "Cr", "Cr", "Cr", "Cr", "Cr", "Cr", "Cr", "Cr", "Cr", "Cr", "Cr", "Cr", "P", "P", "Cr", "Cr", "Cr", "Cr", "Cr", "Cr", "P", "P", "In", "In", "In", "In", "As", "As", "As", "As", "In", "In", "In", "In", "P", "P", "P", "P", "In", "In", "In", "In", "As", "As", "As", "As", "In", "In", "In", "In", "P", "P", "P", "P", "In", "In", "In", "In", "As", "As", "As", "As", "In", "In", "In", "In", "P", "P", "P", "P", "In", "In", "In", "In", "As", "As", "As", "As", "In", "In", "In", "In", "P", "P", "P", "P", "In", "In", "In", "In", "As", "As", "Cr", "As", "As", "Cr", "Cr", "Cr", "Cr", "Cr", "P", "Cr", "Cr", "Cr", "Cr", "Cr", "Cr", "Cr", "Cr", "Cr", "Cr", "Cr", "Cr", "Cr", "Cr", "Cr", "Cr", "Cr", "Cr", "Cr", "Cr", "Cr", "Cr", "Cr", "Cr", "Cr", "Cr", "Cr", "Cr", "Cr", "Cr", "Cr", "Cr", "Cr", "Cr", "Cr", "Cr", "Cr", "Cr", "Cr", "Cr", "Cr", "Cr", "Cr", "Cr", "Cr", "Cr", "Cr", "Cr"], "cartesian_positions_angstrom": [[4.25, 0.781, -16.512], [8.496, 0.78, -16.5], [2.122, 2.211, -16.49], [6.377, 2.21, -16.491], [8.496, 3.595, -16.49], [6.37, 7.792, -16.489], [2.127, 7.793, -16.489], [4.249, 6.422, -16.501], [8.495, 6.42, -16.492], [4.249, 3.594, -16.479], [6.371, 4.998, -16.414], [2.126, 4.998, -16.413], [4.248, 7.971, -14.648], [8.496, 7.963, -14.645], [4.25, 4.97, -14.638], [8.496, 4.969, -14.643], [2.12, 0.761, -14.644], [6.377, 0.761, -14.644], [2.12, 3.459, -14.569], [6.376, 3.46, -14.569], [6.364, 6.41, -14.516], [2.132, 6.411, -14.517], [8.496, 2.128, -14.461], [4.25, 2.117, -14.466], [0.002, 6.443, -12.962], [4.252, 6.451, -12.963], [4.247, 3.718, -12.151], [8.494, 3.719, -12.147], [4.248, 0.536, -11.991], [8.495, 0.536, -11.996], [2.122, 4.17, -10.568], [6.372, 4.169, -10.568], [6.373, 0.061, -10.483], [2.123, 0.061, -10.483], [6.371, 6.337, -9.014], [6.372, 2.144, -8.915], [2.124, 6.338, -9.014], [2.123, 2.144, -8.915], [8.495, 6.372, -7.501], [8.495, 2.124, -7.501], [4.247, 6.372, -7.501], [4.247, 2.124, -7.501], [0.0, 0.0, -6.048], [8.495, 4.248, -6.048], [4.247, 0.0, -6.048], [4.247, 4.248, -6.048], [6.371, 8.496, -4.501], [6.371, 4.248, -4.501], [2.124, 8.496, -4.501], [2.124, 4.248, -4.501], [6.371, 6.372, -2.952], [6.371, 2.124, -2.952], [2.124, 6.372, -2.952], [2.124, 2.124, -2.952], [8.495, 6.372, -1.5], [8.495, 2.124, -1.5], [4.247, 6.372, -1.5], [4.247, 2.124, -1.5], [0.0, 0.0, -0.047], [8.495, 4.248, -0.047], [4.247, 0.0, -0.047], [4.247, 4.248, -0.047], [6.371, 8.496, 1.5], [6.371, 4.248, 1.5], [2.124, 8.496, 1.5], [2.124, 4.248, 1.5], [6.371, 6.372, 3.048], [6.371, 2.124, 3.048], [2.124, 6.372, 3.048], [2.124, 2.124, 3.048], [8.495, 6.372, 4.501], [8.495, 2.124, 4.501], [4.247, 6.372, 4.501], [4.247, 2.124, 4.501], [0.0, 0.0, 5.954], [8.495, 4.248, 5.954], [4.247, 0.0, 5.954], [4.247, 4.248, 5.954], [6.371, 8.496, 7.501], [6.371, 4.248, 7.501], [2.124, 8.496, 7.501], [2.124, 4.248, 7.501], [6.361, 6.39, 9.028], [6.37, 2.101, 9.099], [2.135, 6.369, 9.009], [2.118, 2.133, 9.084], [0.01, 6.437, 10.44], [4.239, 6.446, 10.475], [4.24, 2.12, 10.599], [-0.001, 2.107, 10.604], [-0.032, 4.363, 11.942], [4.219, 4.354, 11.968], [3.736, 8.499, 12.059], [0.506, 8.454, 12.049], [6.356, 8.187, 14.157], [2.109, 5.682, 14.358], [2.136, 8.382, 14.342], [6.321, 3.134, 14.329], [0.691, 1.866, 14.523], [4.212, 7.001, 14.484], [-0.033, 6.944, 14.47], [6.309, 5.649, 14.593], [8.418, 4.468, 14.555], [4.216, 4.404, 14.58], [3.491, 1.767, 14.676], [4.226, 0.101, 16.3], [8.425, 0.104, 16.279], [6.32, 1.463, 16.35], [2.073, 7.19, 16.414], [6.325, 7.109, 16.406], [4.151, 5.765, 16.454], [2.06, 4.345, 16.479], [-0.023, 5.768, 16.469], [6.322, 4.333, 16.482], [4.199, 2.941, 16.484], [8.427, 2.951, 16.501], [2.072, 1.467, 16.519], [6.312, 2.894, 18.374], [2.072, 2.91, 18.369], [8.425, 4.328, 18.402], [6.314, 5.753, 18.372], [4.206, 4.328, 18.397], [2.068, 5.719, 18.361], [8.438, 7.179, 18.349], [6.322, 0.101, 18.329], [4.2, 7.174, 18.352], [2.073, 0.065, 18.341], [8.431, 1.494, 18.362], [4.204, 1.494, 18.373], [6.316, 4.33, 20.332], [2.069, 4.335, 20.323], [8.444, 5.764, 20.327], [6.318, 7.168, 20.309], [4.189, 5.762, 20.327], [2.069, 7.163, 20.319], [8.441, 0.093, 20.303], [6.319, 1.494, 20.306], [4.194, 0.091, 20.302], [2.068, 1.498, 20.323], [8.438, 2.914, 20.311], [4.195, 2.913, 20.312], [6.317, 5.756, 22.243], [2.069, 5.749, 22.248], [8.442, 7.146, 22.24], [6.317, 0.091, 22.248], [4.191, 7.146, 22.24], [2.071, 0.088, 22.24], [8.434, 1.49, 22.258], [6.316, 2.918, 22.274], [4.2, 1.491, 22.258], [2.069, 2.91, 22.273], [8.444, 4.318, 22.283], [4.189, 4.318, 22.283]]}}], "notes_on_the_results": {"notes": ["in cells 1, 2, 3 and 4 the two interfaces together are rich in the semiconductor's anions, as the search could choose among a face's endings and add atoms; a real contact with fewer to draw on could have another barrier", "at electron barriers under 0.10 eV the Fermi level is inside r²SCAN's own conduction band, whose electrons may hold the barrier up", "the search could add or remove atoms at the chemical potentials given, as if from a reservoir, and the interface energy includes what that gained; had the two crystals been their only source, with pure elements left over or the alloy's proportions shifted, the same cells would give 1.43 J/m², or less if those elements reacted in turn", "along (001) this ordered alloy is a stack of pure planes, and the search tried only three of each face's four endings, so which parent compound's layer meets the contact, and a surplus of up to a plane, may come from that limit or from only a slight preference"]}, "run_times": ["structure search with the learned potential PET-MAD, 7 runs (78 to 161 atoms): 516 to 1,028 s each on 16 vCPUs (AMD EPYC).", "r²SCAN relaxation in our DFT code, 4 runs (78 to 154 atoms): 96 to 672 s each on 16 vCPUs (AMD EPYC, Intel Xeon).", "r²SCAN single point in our DFT code (154 atoms): 465 s on 60 vCPUs (AMD EPYC).", "r²SCAN single point in our DFT code, 2 runs (78 to 82 atoms): 53 to 72 s each on 16 vCPUs (AMD EPYC).", "r²SCAN single point in our DFT code (153 atoms): 281 s on 60 vCPUs (AMD EPYC)."]}